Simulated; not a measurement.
{"formula": "LaPd5P", "space_group": "P4/mmm", "property": "electric field gradients and quadrupole couplings", "method": {"name": "r²SCAN", "program": "dft", "known_error": "In our tests on 74 crystals, 83 quadrupole couplings of various elements lay typically 10% from the measured ones, and within 25% four times in five, though small ones can be far off."}, "notes": ["The gradients are for atoms at rest. Vzz is the tensor's principal value of largest size. A coupling is the size of eQVzz/h, for the isotope's tabulated quadrupole moment Q (Stone, IAEA, INDC(NDS)-0833, 2021). A site's number counts its element's sites in the structure's order."], "caution": "Some of these results are doubtful; see the notes after them.", "values": {"sites": {"La": {"Vzz_1e21_V_per_m2": -4.53, "asymmetry": 0.0, "Vzz_axis": "along c", "isotope": "139La", "quadrupole_coupling_size_MHz": 22.5, "highest_NQR_line_MHz": 4.83}, "Pd1": {"Vzz_1e21_V_per_m2": null}, "Pd2": {"Vzz_1e21_V_per_m2": null}, "P": {"Vzz_1e21_V_per_m2": 2.1, "asymmetry": 0.0}}}, "structure": {"cell": {"a": 4.09, "c": 7.176}, "sites": [["La", "1a", 0, 0, 0], ["Pd", "1c", 0.5, 0.5, 0], ["Pd", "4i", 0, 0.5, 0.3069], ["P", "1d", 0.5, 0.5, 0.5]], "relaxed_in": "r²SCAN", "starting_structure": "a calculated one from the Alexandria database"}, "ground_state": {"method": "r²SCAN", "program": "dft", "energy_above_hull_meV_per_atom": 97, "magnetic_order": "none"}, "notes_on_the_results": {"notes": ["In 10²¹ V/m², Vzz comes out as −12.7 (asymmetry 0.00) at Pd1 and −2.07 (asymmetry 0.14) at Pd2. That isn't given as a value, since it's what is left of large parts that cancel, on which our codes have disagreed.", "At P, a coarser mesh of k-points may change the gradient by up to a quarter, or by 0.04 × 10²¹ V/m² where it is small."]}, "run_times": {"this_property": ["r²SCAN single point with electric field gradients (7 atoms, 3,136 k-points): 18 s on 16 vCPUs (Intel Xeon).", "r²SCAN single point with electric field gradients (7 atoms, 1,452 k-points): 31 s on 4 vCPUs (Intel Xeon).", "Together these used 6.9 vCPU-minutes."]}}